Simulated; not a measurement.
{"formula": "Rb2LiPuBr5", "space_group": "Cmc2_1", "property": "electric field gradients and quadrupole couplings", "method": {"name": "r²SCAN+U (U = 1 eV on Pu)", "program": "dft", "known_error": "In our tests on 74 crystals, none a known magnet or with a U, 83 quadrupole couplings lay typically 10% from the measured ones, but small ones can be far off, and in four salts with nearly degenerate d orbitals Fe's Mössbauer splittings were mostly 1.6 to 3 times too large."}, "notes": ["The gradients are for atoms at rest. Vzz is the tensor's principal value of largest size. A coupling is the size of eQVzz/h, for the isotope's tabulated quadrupole moment Q (Stone, IAEA, INDC(NDS)-0833, 2021). A site's number counts its element's sites in the structure's order.", "Spin–orbit coupling is left out, which can move the gradients at and beside Pu. In our tests it moved some heavy elements' by next to nothing, and Bi's in Bi₂Se₃ by over half.", "The gradients are those of the magnetic state, whose order, uneven filling of the orbitals or slight distortion can give a site a gradient or an asymmetry that the structure's symmetry forbids. Where it makes a site's atoms differ, the largest is given. An NQR line leaves out the hyperfine field of that order, which would split it.", "The remaining notes are on the crystal's structure and ground state.", "In our tests, r²SCAN+U put plutonium's dihalides, Pu₂Cl₅ and Pu₂Br₅ 40 to 110 meV per atom below mixtures of the metal and the trihalide. That is doubtful, since a study of the phase diagram of Pu and PuCl₃ found no lower chloride (Los Alamos report LADC-5728).", "The ground state's two gaps alone don't show whether spin–orbit coupling has inverted the bands.", "With spin–orbit coupling a gap in r²SCAN+U is usually too narrow, unless the bands are inverted, so it needn't be nearer the real one than the gap without.", "r²SCAN+U can choose the wrong magnetic order, or give one to a crystal that really has none."], "caution": "Some of these results are doubtful; see the notes after them.", "values": {"sites": {"Rb1": {"Vzz_1e21_V_per_m2": -2.55, "asymmetry": 0.85, "isotope": "87Rb", "quadrupole_coupling_size_MHz": 8.23, "highest_NQR_line_MHz": 4.58}, "Rb2": {"Vzz_1e21_V_per_m2": 1.89, "asymmetry": 0.17, "isotope": "87Rb", "quadrupole_coupling_size_MHz": 6.11, "highest_NQR_line_MHz": 3.07}, "Li": {"Vzz_1e21_V_per_m2": 0.103, "asymmetry": 0.43, "isotope": "7Li", "quadrupole_coupling_size_MHz": 0.1, "highest_NQR_line_MHz": 0.052}, "Pu": {"Vzz_1e21_V_per_m2": null}, "Br1": {"Vzz_1e21_V_per_m2": -5.27, "asymmetry": 0.41, "Vzz_axis": "along c", "isotope": "79Br", "quadrupole_coupling_size_MHz": 39.3, "highest_NQR_line_MHz": 20.2}, "Br2": {"Vzz_1e21_V_per_m2": -6.17, "asymmetry": 0.56, "Vzz_axis": "along b", "isotope": "79Br", "quadrupole_coupling_size_MHz": 46.1, "highest_NQR_line_MHz": 24.2}, "Br3": {"Vzz_1e21_V_per_m2": -2.4, "asymmetry": 0.47, "Vzz_axis": "at 32° to its shortest bond (to Li)", "isotope": "79Br", "quadrupole_coupling_size_MHz": 17.9, "highest_NQR_line_MHz": 9.29}, "Br4": {"Vzz_1e21_V_per_m2": -3.14, "asymmetry": 0.83, "Vzz_axis": "along a", "isotope": "79Br", "quadrupole_coupling_size_MHz": 23.4, "highest_NQR_line_MHz": 13.0}, "Br5": {"Vzz_1e21_V_per_m2": 2.34, "asymmetry": 0.82, "Vzz_axis": "at 15° to its shortest bond (to Li)", "isotope": "79Br", "quadrupole_coupling_size_MHz": 17.5, "highest_NQR_line_MHz": 9.65}}}, "structure": {"cell": {"a": 4.519, "b": 19.402, "c": 14.247}, "sites": [["Rb", "4a", 0, 0.1064, 0], ["Rb", "4a", 0, 0.128, 0.3544], ["Li", "4a", 0, 0.452, 0.2558], ["Pu", "4a", 0, 0.1977, 0.6595], ["Br", "4a", 0, 0.0409, 0.6703], ["Br", "4a", 0, 0.2919, 0.0169], ["Br", "4a", 0, 0.3169, 0.3047], ["Br", "4a", 0, 0.3506, 0.6747], ["Br", "4a", 0, 0.5058, 0.4106]], "relaxed_in": "r²SCAN+U (U = 1 eV on Pu)", "starting_structure": "a calculated one from the Alexandria database"}, "ground_state": {"method": "r²SCAN+U", "program": "dft", "energy_above_hull_meV_per_atom": 0, "magnetic_order": "ferromagnetic", "kind_of_order_is_decided_in_this_method": false}, "notes_on_the_results": {"notes": ["In 10²¹ V/m², Vzz comes out as +7.78 (asymmetry 0.56) at Pu. That isn't given as a value, since the f shell may be partly filled, and this calculation can't be relied on for which of its orbitals are filled.", "By Löwdin's projections, Br1's p orbital along the axis of Vzz holds 1.90 electrons, and the two across it 1.86 each on average; Br2's p orbital along the axis of Vzz holds 1.87 electrons, and the two across it 1.81 each on average; Br4's p orbital along the axis of Vzz holds 1.89 electrons, and the two across it 1.86 each on average. These counts move charge from anions to cations, so they compare only between sites with like neighbours, and to about 0.03 electron. In our tests an imbalance of under 0.2 electron followed the gradient poorly.", "Where the asymmetry is near 1, Vzz's sign and axis say little.", "The remaining notes are on the crystal's structure and ground state.", "The lowest calculated mixture of competing phases rests on the fitted energy of Pu, with which that metal's compounds can be off by 1 eV for each of its atoms. Alloys and other metal-rich compounds of Pu are left out in r²SCAN+U, and one of them might lower the mixture.", "The ground state's moments on plutonium are the spins alone, without the orbital moments that spin–orbit coupling brings. The real moments on plutonium, and their order, may be quite different, or they may vanish.", "The magnetic order is undecided, since the lowest states are too close to rank with confidence.", "The electrons with a U may settle in several states, and this is the lowest that a search found in this cell."]}, "run_times": {"this_property": ["r²SCAN+U single point with electric field gradients (18 atoms, 80 k-points, spin-polarised): 84 s on 16 vCPUs (Intel Xeon).", "r²SCAN+U single point (18 atoms, 80 k-points, spin-polarised): 2.0 min on 16 vCPUs (Intel Xeon).", "Together these used 55 vCPU-minutes."]}}